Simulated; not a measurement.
{"formula": "Mg2SnO4", "space_group": "Fd-3m", "property": "dielectric response", "method": {"name": "r²SCAN perturbation theory, at 0 K", "program": "dft", "known_error": "In our tests against measurements, in r²SCAN, electronic permittivities of main-group and closed-shell compounds were typically 4% too high (65 crystals), and static ones under 20 were 4% off (85, mostly measured at room temperature)."}, "notes": ["The indices and the reflectance, at normal incidence, hold well below the gap and above the vibrations, and the polarisability is by Clausius and Mossotti's relation.", "Tensors have x along a and y in the plane of a and b, and a Born tensor is that of the atom at its site's listed position, with a row for each direction of the field.", "The listed frequencies are harmonic, at Γ and transverse, with each degenerate set given once. Stability away from Γ wasn't calculated.", "The values leave out spin–orbit coupling.", "The remaining notes are on the crystal's structure and ground state.", "The gap in r²SCAN is typically 20 to 30% too narrow, by our tests."], "caution": "The crystal's structure or ground state is in some doubt; see the notes after the results.", "values": {"static_permittivity": 9.2, "electronic_permittivity": 3.51, "ionic_permittivity": 5.69, "refractive_index": 1.87, "principal_refractive_indices": [1.873, 1.873, 1.873], "birefringence": 0.0, "reflectance_below_the_gap": 0.092, "electronic_polarisability_Å3_per_formula_unit": 8.56, "static_permittivity_tensor": [[9.2, 0, 0], [0, 9.2, 0], [0, 0, 9.2]], "electronic_permittivity_tensor": [[3.51, 0, 0], [0, 3.51, 0], [0, 0, 3.51]], "born_charges_e": [{"site": "Mg", "mean": 2.19, "tensor": [[2.19, -0.19, -0.19], [-0.19, 2.19, -0.19], [-0.19, -0.19, 2.19]]}, {"site": "Sn", "mean": 3.35}, {"site": "O", "mean": -1.93, "tensor": [[-1.93, -0.25, -0.25], [-0.25, -1.93, -0.25], [-0.25, -0.25, -1.93]]}], "infrared_active_frequencies_cm-1": [190, 390, 434, 627], "permittivity_that_each_adds": [1.28, 3.56, 0.03, 0.81], "other_optical_frequencies_cm-1": [151, 220, 300, 304, 331, 393, 466, 475, 502, 630, 715, 726], "highest_polar_longitudinal_frequency_cm-1": 741}, "measured": ["Measured on Mg2SnO4 (alloy, Fd-3m): static permittivity 7.6 (microwave cavity)."], "structure": {"origin_choice": 2, "cell": {"a": 8.572}, "sites": [["Mg", "16c", 0, 0, 0], ["Sn", "8b", 0.375, 0.375, 0.375], ["O", "32e", 0.2424, 0.2424, 0.2424]], "relaxed_in": "r²SCAN", "starting_structure": "a calculated one from the Alexandria database"}, "ground_state": {"method": "r²SCAN", "program": "dft", "energy_above_hull_meV_per_atom": 37, "magnetic_order": "none"}, "notes_on_the_results": {"notes": ["Of the 5.69 that the ions add to the mean permittivity, 3.56 comes from the vibration at 390 cm⁻¹ (kinetic energy 60% Mg and 39% O), 1.28 from that at 190 cm⁻¹ (37% O, 31% Sn and 31% Mg) and 0.81 from that at 627 cm⁻¹ (90% O). The polar vibrations' mean frequency, weighted by what each adds and taken over inverse squares, is 305 cm⁻¹.", "The lowest optical vibration's kinetic energy is 86% Sn and 14% O, and the highest one's 100% O.", "The structure's symmetry forbids piezoelectricity.", "The remaining notes are on the crystal's structure and ground state.", "The crystal lies 37 meV per atom above another structure of this formula, one from Alexandria in space group P4_122."]}, "run_times": {"this_property": ["r²SCAN DFPT Γ-point phonons, permittivity and Born charges with their ground state (14 atoms, 5×5×5 k-mesh, further k-points of its own for the field's response): 21 s on 16 vCPUs (AMD EPYC)."]}}